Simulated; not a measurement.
{"formula": "Co2RhTa4Se12", "space_group": "C2/m", "property": "Bader charges", "method": {"name": "r²SCAN+rVV10, with Bader's analysis of the density", "program": "our DFT code", "known_error": "In our tests on over 100 crystals, our DFT code's and VASP's mean charges of an element differed by 0.01 e in the median, and by about 0.3 e at most, in perchlorates, where our DFT code's match a calculation with all the electrons."}, "notes": ["Sites are numbered by element in the order of the structure's list, and are given only where an element's atoms differ by 0.05 e or more.", "A Bader charge is not an oxidation state: in a salt it's usually smaller, and in an alloy it also counts how the atoms share the space.", "Our own script averages the atoms' charges, and gives any maximum of the density on a bond between two like atoms of a non-metal or metalloid to those atoms.", "Electrons between the atoms, as in an electride, count as an atom's unless the density has a maximum there.", "The values leave out spin–orbit coupling.", "The remaining notes are on the crystal's structure and ground state.", "r²SCAN puts the magnetic metals Cr, Fe and Co too low in energy beside many of their compounds, so this crystal's energy above the hull may be too high."], "structure": {"cell": {"a": 13.209, "b": 3.382, "c": 19.196, "beta": 110.21}, "sites": [["Co", "4i", 0.2308, 0, 0.2832], ["Rh", "2a", 0, 0, 0], ["Ta", "4i", 0.2549, 0, 0.5951], ["Ta", "4i", 0.3775, 0, 0.8528], ["Se", "4i", 0.0362, 0, 0.8846], ["Se", "4i", 0.1312, 0, 0.4493], ["Se", "4i", 0.1925, 0, 0.0719], ["Se", "4i", 0.1863, 0, 0.7643], ["Se", "4i", 0.3813, 0, 0.3948], ["Se", "4i", 0.4, 0, 0.7215]], "relaxed_in": "r²SCAN+rVV10", "starting_structure": "a calculated one from the Open Quantum Materials Database"}, "values": {"mean_charges_e": {"Co": 0.23, "Rh": 0.09, "Ta": 1.74, "Se": -0.63}, "charges_of_unlike_sites_e": {"Ta1": 1.77, "Ta2": 1.7, "Se1": -0.61, "Se2": -0.82, "Se3": -0.58, "Se4": -0.46, "Se5": -0.63, "Se6": -0.64}, "mean_basin_volumes_Å3": {"Co": 11.1, "Rh": 18.2, "Ta": 13.0, "Se": 25.8}}, "ground_state": {"method": "r²SCAN+rVV10", "program": "our DFT code", "energy_above_hull_meV_per_atom": 9, "magnetic_order": "none"}, "run_times": {"this_property": ["Our DFT code, r²SCAN+rVV10 single point with Bader charges (19 atoms, 216 k-points): 39 s on 16 vCPUs (AMD EPYC)."]}}